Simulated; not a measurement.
{"formula": "Pb2PuO5", "space_group": "C2/m", "property": "band gap", "method": {"name": "HSE06, without phonons or spin–orbit coupling", "program": "dft", "known_error": "We have no test on such magnets, and in our tests on four magnetic dioxides of actinides HSE06 missed the measured gap by 0.3 eV on average."}, "notes": ["Whether the gap is direct is judged in the zone of the magnetic cell, which is twice as large as the crystal's primitive cell and folds its bands.", "Spin–orbit coupling, which is left out, splits a partly filled f shell, and may change this gap markedly.", "The remaining notes are on the crystal's structure and ground state.", "A partly filled 5f shell has several states in r²SCAN, and a calculation can end in one that is up to 0.1 eV per atom above the lowest, with another gap and another ranking of the magnetic orders.", "r²SCAN puts the filled 5f levels of plutonium too high and the empty ones too low, so the real gap may be much wider than r²SCAN's, as it was by 1.5 to 2 eV in our tests of three dioxides.", "r²SCAN can choose the wrong magnetic order, or give one to a crystal that really has none."], "caution": "The crystal's structure or ground state is in some doubt; see the notes after the results.", "values": {"band_gap_eV": 2.46, "gap_type": "indirect", "least_direct_gap_eV": 2.5, "band_gap_with_spin_orbit_eV": null}, "structure": {"cell": {"a": 12.01, "b": 4.266, "c": 5.93, "beta": 117.32}, "sites": [["Pb", "4i", 0.3304, 0, 0.2896], ["Pu", "2a", 0, 0, 0], ["O", "2b", 0, 0.5, 0], ["O", "4i", 0.1285, 0, 0.3389], ["O", "4i", 0.1569, 0, 0.9032]], "relaxed_in": "r²SCAN", "starting_structure": "a calculated one from the Alexandria database"}, "ground_state": {"method": "r²SCAN", "program": "dft", "energy_above_hull_meV_per_atom": 52, "band_gap_eV": 1.03, "band_gap_with_spin_orbit_eV": 0.95, "magnetic_order": "antiferromagnetic"}, "notes_on_the_results": {"notes": ["HSE06 with spin–orbit coupling isn't set up here for magnets. The change that the coupling makes in r²SCAN would leave a gap of 2.38 eV, but what it does to this partly filled shell there needn't hold in HSE06.", "The remaining notes are on the crystal's structure and ground state.", "The ground state's moments on plutonium are the spins alone, without the orbital moments that spin–orbit coupling brings. The real moments on plutonium, and their order, may be quite different, or they may vanish."]}, "run_times": {"this_property": ["HSE06 single point with band energies, 2 runs (16 atoms, 32 k-points, bands at 2 k-points, spin-polarised): 9.2 to 10 min each on 16 vCPUs (Intel Xeon).", "PBEsol+U single point, 2 runs (16 atoms, 12 k-points, spin-polarised): 10 to 16 s each on 4 vCPUs (Intel Xeon).", "PBEsol+U search for the lowest filling of the orbitals (16 atoms, 12 k-points, spin-polarised, light settings): 44 s on 4 vCPUs (Intel Xeon).", "Together these used 5.3 vCPU-hours."]}}